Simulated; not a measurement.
{"formula": "(NH4)2Cd3(SO4)3(OH)2·2H2O", "space_group": "Cmc2_1", "property": "refractive index and optical absorption", "method": {"name": "r²SCAN+rVV10 by independent particles, moved to HSE06's gap, without excitons, local fields, phonons or spin–orbit coupling", "program": "dft", "known_error": "In our tests on 54 crystals with direct gaps over 1.2 eV, it missed the refractive index measured below the gap by 3% on average, while Abbe numbers were about a quarter too high, and absorption near the edge was often only half the measured."}, "notes": ["Local fields would lower the index and the absorption most for light polarised perpendicular to its layers. In our tests on four layered semiconductors, that index less the one within the layers was 0.2 to 0.6 too high, so a large birefringence may be half the real one, and a small one many times too small or of the wrong sign.", "The remaining notes are on the crystal's structure and ground state.", "The gap in r²SCAN+rVV10 is typically 20 to 30% too narrow, by our tests."], "values": {"refractive_index_at_long_wavelengths": 1.62, "electronic_permittivity": 2.62, "refractive_index_at_589_nm": 1.63, "refractive_index_at_589_nm_by_polarisation": {"along a": 1.64, "along b": 1.63, "along c": 1.63}, "birefringence_at_long_wavelengths": 0.01, "birefringence_at_589_nm": 0.011, "abbe_number": 69, "onset_of_direct_absorption_at_1_per_μm_eV": 5.76, "onset_above_band_gap_eV": 0.34, "onset_of_direct_absorption_at_10_per_μm_eV": 7.52, "direct_absorption_at_589_nm_per_μm": 0, "efficiency_of_an_ideal_solar_cell_0.5_μm_thick_by_direct_absorption_percent": 0.0}, "structure": {"cell": {"a": 18.59, "b": 7.877, "c": 9.93}, "sites": [["N", "8b", 0.1881, 0.0467, -0.0126], ["H", "4a", 0, 0.1799, 0.5259], ["H", "4a", 0, 0.4757, 0.7751], ["H", "8b", 0.0963, 0.1706, 0.7219], ["H", "8b", 0.1737, 0.0308, 0.5666], ["H", "8b", 0.1759, 0.2453, 0.7215], ["H", "8b", 0.176, 0.1707, 0.0091], ["H", "8b", 0.1602, 0.0053, 0.9042], ["H", "8b", 0.242, -0.0355, 0.4662], ["Cd", "4a", 0, 0.1882, 0.2631], ["Cd", "8b", 0.0901, 0.4521, 0.5566], ["S", "4a", 0, 0.1971, 0.9287], ["S", "8b", 0.1796, 0.2903, 0.2727], ["O", "4a", 0, 0.0762, 0.0431], ["O", "4a", 0, 0.1011, 0.7985], ["O", "4a", 0, 0.2858, 0.4758], ["O", "4a", 0, 0.4576, 0.1934], ["O", "8b", 0.0653, 0.3042, 0.9307], ["O", "8b", 0.1234, 0.1545, 0.2737], ["O", "8b", 0.1342, 0.2133, 0.6635], ["O", "8b", 0.1648, 0.4161, 0.3799], ["O", "8b", 0.1796, 0.3759, 0.1391], ["O", "8b", 0.2496, 0.2096, 0.2968]], "relaxed_in": "r²SCAN+rVV10", "starting_structure": "a measured one from the Crystallography Open Database"}, "ground_state": {"method": "r²SCAN+rVV10", "program": "dft", "energy_above_hull_meV_per_atom": 0, "magnetic_order": "none"}, "notes_on_the_results": {"notes": ["Every transition is moved up by 1.27 eV, which makes the least direct gap 5.45 eV, as in HSE06. The band gap in HSE06 is 5.42 eV, and without phonons nothing is absorbed between the two.", "The transition across r²SCAN+rVV10's least direct gap, at Γ, is weak: its Kane energy 2|p|²/m is 0.17 eV, as a mean over polarisations (0.00 along a, 0.00 along b and 0.50 along c). The first transition at that point whose mean Kane energy is 1 eV or more lies 1.99 eV higher.", "Direct absorption that is under 1 per μm, but can still matter in a thick piece, begins at the least direct gap of 5.45 eV.", "Some polarisation reaches 1 per μm at 5.58 eV, and at 6.21 eV all of them do, a spread of 0.63 eV. By axis, it is first reached at 6.21 eV along a, 5.82 eV along b and 5.58 eV along c.", "Up to 12 eV, the mean ε₂, smoothed by 0.1 eV, has peaks of 1.3 at 8.5 eV and 2.7 at 11.0 eV.", "The onsets share the error of HSE06's gap. In our tests on crystals other than halides to which it gave 4 to 6 eV, HSE06 missed 14 measured band gaps by 0.4 eV on average, nearly always too narrow, and 28 edges of absorption by as much, either way."]}, "run_times": {"this_property": ["HSE06 single point with band energies (76 atoms, 6 k-points, bands at 6 k-points): 45 s on 16 vCPUs (AMD EPYC).", "r²SCAN+rVV10 single point with independent-particle optics (76 atoms, 24 k-points, 12-point k-mesh for the optics, 377 bands, k·p interpolation between the k-points): 80 s on 16 vCPUs (AMD EPYC).", "r²SCAN+rVV10 single point with independent-particle optics (76 atoms, 24 k-points, 1 k-point for the optics, 113 empty bands): 47 s on 16 vCPUs (AMD EPYC).", "Together these used 46 vCPU-minutes."]}}